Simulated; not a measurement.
{"formula": "NiAgAu2", "space_group": "P4/mmm", "property": "magnetic ground state among collinear orders", "method": {"name": "r²SCAN", "program": "dft", "known_error": "On metals of V to Ni other than oxides and halides in our tests, it told rightly whether a magnet has a net moment or is an antiferromagnet in 82 of 96, made strong magnets' net moments 14% too large on average, and gave moments to 13 of 22 that have no magnetic order. Its competing phases and elements may have used any of our builds. Put on one zero, their energies agreed within 0.13 meV per atom in nine of ten, but about one magnetic run in fifty ended in another state."}, "notes": ["The moments are spins alone, and a site's is that within a sphere whose radius is about 0.4 of its atom's shortest bond.", "The values with spin–orbit coupling rest on a further run, with no atom moved and the spins started along c. All the others leave it out.", "Plain r²SCAN's moments in the antiferromagnetic metals that we tested were about right where the measured ones are large, but 1 to 2 μB too high where those are about 2 μB or less. Plain r²SCAN also gives moments, small or large, to many metals that have no magnetic order."], "caution": "Some of these results are doubtful; see the notes after them.", "values": {"magnetic_order": "antiferromagnetic", "kind_of_order_is_decided_in_this_method": true, "net_moment_μB_per_formula_unit": 0.0, "site_moments_μB": {"Ni": [0.47, -0.47]}, "with_spin_orbit": {"sizes_of_spin_moments_μB": {"Ni": 0.51}}, "without_it_on_the_same_k_points": {"sizes_of_spin_moments_μB": {"Ni": 0.51}}, "list_of_orders": [{"order": "the ground state's order (spins opposed in all of the Ni–Ni pairs at 2.93 Å and all at 7.31 Å)", "energy_meV_per_magnetic_atom": -8.7}, {"order": "no moments", "energy_meV_per_magnetic_atom": 0}, {"order": "spins opposed in half of the Ni–Ni pairs at 2.93 Å and all at 7.31 Å", "energy_meV_per_magnetic_atom": 0.1}]}, "structure": {"cell": {"a": 2.92, "c": 7.355}, "sites": [["Ni", "1a", 0, 0, 0], ["Ag", "1b", 0, 0, 0.5], ["Au", "2h", 0.5, 0.5, 0.2222]], "relaxed_in": "r²SCAN", "starting_structure": "a calculated one from the Alexandria database"}, "ground_state": {"method": "r²SCAN", "program": "dft", "energy_above_hull_meV_per_atom": 74}, "notes_on_the_results": {"notes": ["By their coarse meshes of k-points, the list's energies can be several meV off.", "Spins are opposed in all of the Ni–Ni pairs at 2.92 Å and in none at 4.13 Å. The spins form alternating (111) layers, 2.0 Å apart. Only some starts reach its moments, and DFT often gives such a metal moments that the real one lacks, so this one's may not be real.", "This is the lowest state found from nine collinear starts. The list's distances and energies, per Ni, are from rougher runs with fewer k-points, on the structure relaxed from parallel spins. With the two compared states relaxed and with the full k-points, this state lies 9.2 meV per Ni below the state without moments."]}}